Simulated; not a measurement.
{"property": "binding of a point defect to a dislocation", "host": "CdTe", "host_structure": "zinc-blende", "dislocation": "Frank partial of interstitial type", "burgers_vector": "1/3⟨111⟩, 3.79 Å long", "line": "⟨110⟩", "fault_plane": "{111}", "core": "Te core", "form": "a bonding that the learned potential proposed", "defect": "interstitial Li", "series": ["Interstitials at the Frank partial of interstitial type (Te core) in CdTe, by defect", "Interstitial Li at the dislocations of CdTe, by dislocation"], "definition": "The defect's energy in the perfect crystal less that at its best place found at the core, each over the same cell without it, so that a positive value means attraction. The defect is defined by the atoms added and removed, and may take any shape. The main value has the Fermi level at the middle of each method's own gap, and on each side the charge that HSE06 makes stable there, among those found. The cores' own bands keep their filling.", "cell": "A periodic cell of 624 atoms, 18.5 Å long along the line, has two straight dislocations of opposite sign, joined by a ribbon of extrinsic stacking fault. Each lies 24 Å from the nearest other, and the cell was strained to cancel its mean stress, except along the line. The two cores are chemically unlike, and can carry opposite charges, which shifts each one's electrostatic potential. One dislocation takes the defect.", "method": "Plane-wave PAW DFT in our DFT code, at 0 K, with no vibrations or spin–orbit coupling. Every run has a cutoff of 330 eV (the middle of its fade, and below the program's default for many elements), with our DFT code's larger frozen core for Cd and Te, and Gaussian smearing of 0.01 eV. r²SCAN relaxed the structures, at its own lattice. The values in HSE06 and a dielectric-dependent r²SCAN hybrid (13.3% exact exchange, which is 1/ε∞ in r²SCAN) are single points on those. Each supercell's energy follows our DFT code's search for lower electronic states, magnetic ones included. The reference is a perfect supercell of 576 atoms with the same length along the line. Forces are under 0.02 eV/Å, at the k-point (¼, ¼, ¼). Charged cells have Kumagai and Oba's correction, with r²SCAN's static permittivity (a mean of 10.7), and the two cells are aligned by the potential at the atoms farthest from the cores. A charge counts only where our own test finds its carriers bound to the defect, and not spread through the cell or along a core. A carrier that only a hybrid's own relaxation would trap is missed.", "search": "At the core the learned potential PET-MAD made 96 relaxations, from unlike hollows and other places and from random leaps. At each charge of the main search another learned potential relaxed 76 starts. In 120 more in all, the interstitial had changed places with a near atom. DFT relaxed 27 structures: the lowest of those, and at other charges its own lowest and some with a bond opened. The perfect crystal was searched likewise, with 7 in DFT.", "known_errors": "This kind of calculation missed its small check against measurements. In Si, r²SCAN binds neutral O 44% and neutral B 90% more strongly than measured, and neutral Au 53% more weakly, though measurements average over sites. A weaker check of sites, mostly against images of nitride alloys, passed with 9 of 10: in eight cases in GaN, AlN and diamond (four from one experiment) r²SCAN puts the solute on the observed side of the core, as its size alone would, and in GaN it picks the dislocation that gathers more Al, but not the one that gathers more Mg. Binding energies in other hosts, and the charge levels, are unchecked. In 15 repeats, a cell with 1.8 times the atoms changed r²SCAN's binding by 0.025 eV (3%) on average, and by up to 0.08 eV (20%) for a charged dopant in GaAs. In 5, a longer line changed it by 0.016 eV (1%) on average. In 29 random cases, two searches from different seeds, one twice as wide and neither with exchanges of atoms, gave main values within 0.05 eV in 25. For a vacancy and an interstitial in SiC they differed by 0.6 and 0.7 eV (19 and 66%). In 6 cases the energy at some charge differed by over 0.1 eV, so the other charges and the levels are less sure. On 67 bindings in 14 semiconductors, r²SCAN in VASP differed by 0.024 eV (2%) on average, and at most by 0.18 eV (43%), for Cu in InP. That leaves out five in which VASP ended in another spin state, and those in which it gave no value. In 58 tests of r²SCAN, PBEsol and RPBE on small cells, these settings gave forces within 0.5% of those at 600 eV with the default cores.", "doubts": ["A charged defect's binding here includes the electrostatic potential of a charged line, which depends on the distance to the other core, and in a real crystal on its screening.", "Some of these results are doubtful; see the notes after them."], "charge": {"at_the_core": 1, "in_the_perfect_crystal": 1}, "binding_energy_eV": {"r²SCAN": 0.55, "HSE06": 0.6, "dielectric-dependent r²SCAN hybrid": 0.61}, "agreement": "All find attraction. They span 0.06 eV, or 10% of their mean size.", "by_charge": {"+3": {"r²SCAN at the core": "changes the other dislocation's bonds, probably by passing carriers to it", "r²SCAN in the perfect crystal": "leaves holes in a band"}, "+1": {"r²SCAN at the core": "4 Te + 1 Cd at 2.72–3.40 Å, 0.0 μB", "r²SCAN in the perfect crystal": "4 Te + 6 Cd at 2.83–3.37 Å, 0.0 μB", "binding_eV": {"r²SCAN": 0.55, "HSE06": 0.6}}, "0": {"r²SCAN at the core": "4 Te + 1 Cd at 2.66–3.26 Å, 1.0 μB", "r²SCAN in the perfect crystal": "leaves electrons in a band"}, "−1": {"r²SCAN at the core": "4 Te + 1 Cd at 2.80–3.09 Å, 0.0 μB", "r²SCAN in the perfect crystal": "leaves electrons in a band"}, "−3": {"r²SCAN at the core": "leaves electrons in a band", "r²SCAN in the perfect crystal": "not calculated"}}, "charge_levels": {"about": "Transitions between the charges that count, in eV above the perfect crystal's valence edge, so with no shallow, hydrogen-like ones. HSE06 has only the charges that r²SCAN makes stable, or nearly so, in or near its gap, at the core or in the crystal. The core's are given only within the window in which the clean core stays neutral, as judged by the clean array's bands and by opening or forming a bond to trap two carriers, with like trials of one.", "r²SCAN": {"crystal's_gap": 1.17, "in_the_perfect_crystal": "none found", "window": [0.27, 1.13], "at_the_core": {"+1/−1": 0.72}, "binding_eV_with_the_Fermi_level_at_the_window's_ends": [0.55, 1.37]}, "HSE06": {"crystal's_gap": 1.52, "in_the_perfect_crystal": "none found", "window": [0.33, 1.44], "at_the_core": {"+1/−1": 0.99}, "binding_eV_with_the_Fermi_level_at_the_window's_ends": [0.6, 1.5]}}, "by_place": {"about": "r²SCAN's binding at each unlike place that it relaxed, with the charge +1 there and in the perfect crystal.", "columns": ["x from the core's middle (Å)", "y", "the clean site's volume (% over the crystal's)", "nearest atoms", "binding (eV)"], "rows": [[0.5, -0.9, 6.9, "4 Te + 1 Cd at 2.72–3.40 Å", 0.55], [0.5, -0.8, 6.9, "3 Te at 2.73–2.87 Å", 0.5], [-1.5, -3.3, -1.5, "3 Te + 1 Cd at 2.63–3.08 Å", 0.49], [0.6, -1.1, 6.9, "5 Te + 1 Cd at 2.68–3.33 Å", 0.34], [-1.4, -3.4, -1.5, "3 Te + 1 Cd at 2.63–3.07 Å", 0.28]]}, "structures_in_r²SCAN": {"about": "Of the main states. Atoms are given in Å from the guest, with z along the line, and at the core y normal to {111}. The crystal's nearest neighbours are 2.84 Å apart. An interstitial's clean site is the six nearest atoms of the clean cell. A Löwdin charge depends on its basis, and suits only a comparison of the two places.", "clean_core": {"period_ang": 9.27, "in_9.27_ang_of_line": {"rings_of_3_4_5_or_7_atoms": {"4": 1, "5": 2, "7": 1}, "atoms_without_their_four_usual_neighbours": {"Cd bonded to 3 Te": 1, "Te bonded to 1 Cd and 2 Te": 1, "Te bonded to 2 Cd and 1 Te": 1, "Te bonded to 3 Cd": 3, "Te bonded to 3 Cd and 1 Te": 1}}, "shortest_and_longest_bonds_ang": {"Cd–Te": [2.69, 3.06], "Te–Te": [2.75, 2.81]}, "least_and_greatest_bond_angle_deg": [78, 152]}, "at_the_core": {"ang_from_the_core's_middle": 1.0, "side": "level with its middle", "clean_site's_Voronoi_volume_percent_over_the_crystal's": 6.9, "electron's_potential_energy_at_the_clean_site_over_the_far_atoms'_eV": -0.13, "nearest_atoms": "4 Te + 1 Cd at 2.72–3.40 Å", "host_atoms_that_moved_over_0.3_bonds": 3, "Lowdin_charge_e": 0.59, "moment_added_to_the_cell_muB": 0.0, "charge_correction_eV": 0.05, "atoms": ["Li 0.00 0.00 0.00", "Te 1.69 -0.85 1.95", "Te -1.58 2.27 -0.15", "Te 1.44 -0.76 -2.29", "Te -2.32 -1.63 0.47", "Cd -1.88 -1.81 -2.17", "Cd 0.54 -0.34 4.37", "Te -0.07 4.62 -0.08", "Cd 1.63 -3.66 -2.33", "Cd 1.66 -3.70 2.25", "Cd 4.08 0.55 -2.35", "Te -1.13 2.11 4.14", "Cd 4.19 0.47 2.27", "Cd -3.64 2.46 2.14", "Cd 0.55 -0.72 -4.89", "Cd -2.37 -4.51 0.16", "Cd -3.89 2.55 -2.09"]}, "in_the_perfect_crystal": {"nearest_atoms": "4 Te + 6 Cd at 2.83–3.37 Å", "host_atoms_that_moved_over_0.3_bonds": 0, "Lowdin_charge_e": 0.57, "moment_added_to_the_cell_muB": 0.0, "charge_correction_eV": 0.06, "atoms": ["Li 0.00 0.00 0.00", "Te 2.67 0.94 0.00", "Te 0.00 -2.83 0.00", "Te -1.33 0.94 -2.31", "Te -1.34 0.94 2.31", "Cd 1.38 1.94 2.38", "Cd -1.38 -1.94 2.38", "Cd -1.37 -1.95 -2.38", "Cd 1.37 1.94 -2.38", "Cd -2.75 1.95 0.00", "Cd 2.75 -1.95 0.00"]}}, "notes_on_the_results": {"doubts": ["With the guest taken out again, the dislocation relaxed up to 0.31 eV below the clean cell in r²SCAN. In every method such a fall is taken off the binding of each state whose core has changed in that way, which for the main one is 0.18 eV in r²SCAN, 0.09 eV in HSE06 and 0.07 eV in the dielectric-dependent r²SCAN hybrid. A state that is only about halfway there is unsure by the whole fall, and a level includes any difference between its two charges' falls."]}, "run_times": ["r²SCAN relaxation of the host alone in the dipole's cell, with a search for lower electronic states, in our DFT code (624 atoms): 90 s on one H100.", "a search of a defect's sites and shapes, with the learned potential PET-MAD, 2 runs (576 to 624 atoms): 323 to 585 s each on 16 vCPUs (AMD EPYC 9755).", "r²SCAN relaxation of the defect in the dipole's cell, with a search for lower electronic states, in our DFT code, 27 runs (625 atoms): 89 to 842 s each on one H100.", "relaxations with a learned potential, and not DFT, 12 runs (577 to 625 atoms): 7 to 23 s each on one shared H100.", "r²SCAN relaxation of the host after the guest has left, in the dipole's cell, with a search for lower electronic states, in our DFT code, 7 runs (624 atoms): 98 to 169 s each on one H100.", "HSE06 single point of the defect in the dipole's cell, with a search for lower electronic states, in our DFT code, 2 runs (625 atoms): 213 to 224 s each on one H100.", "HSE06 single point of the host alone in the dipole's cell, with a search for lower electronic states, in our DFT code (624 atoms): 216 s on one H100.", "HSE06 single point of the host after the guest has left, in the dipole's cell, with a search for lower electronic states, in our DFT code, 2 runs (624 atoms): 213 to 214 s each on one H100.", "r²SCAN relaxation of carriers that the clean core traps, in the dipole's cell, with a search for lower electronic states, in our DFT code, 10 runs (624 atoms): 137 to 560 s each on one H100.", "HSE06 single point of carriers that the clean core traps, in the dipole's cell, with a search for lower electronic states, in our DFT code, 3 runs (624 atoms): 194 to 217 s each on one H100.", "dielectric-dependent r²SCAN hybrid single point of the defect in the dipole's cell, with a search for lower electronic states, in our DFT code (625 atoms): 317 s on one H100.", "dielectric-dependent r²SCAN hybrid single point of the host alone in the dipole's cell, with a search for lower electronic states, in our DFT code (624 atoms): 301 s on one H100.", "dielectric-dependent r²SCAN hybrid single point of the host after the guest has left, in the dipole's cell, with a search for lower electronic states, in our DFT code (624 atoms): 322 s on one H100.", "r²SCAN relaxation of the host alone in the perfect supercell, with a search for lower electronic states, in our DFT code (576 atoms): 61 s on one H100.", "r²SCAN relaxation of the defect in the perfect supercell, with a search for lower electronic states, in our DFT code, 7 runs (577 atoms): 69 to 98 s each on one H100.", "HSE06 single point of the defect in the perfect supercell, with a search for lower electronic states, in our DFT code (577 atoms): 177 s on one H100.", "HSE06 single point of the host alone in the perfect supercell, with a search for lower electronic states, in our DFT code (576 atoms): 135 s on one H200.", "dielectric-dependent r²SCAN hybrid single point of the defect in the perfect supercell, with a search for lower electronic states, in our DFT code (577 atoms): 233 s on one H100.", "dielectric-dependent r²SCAN hybrid single point of the host alone in the perfect supercell, with a search for lower electronic states, in our DFT code (576 atoms): 201 s on one H200."]}